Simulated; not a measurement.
{"material": "amorphous SiO₂/largely crystalline HfO₂ with an oxide layer of 50% Ag and 50% Sn", "family": "dipole layers between amorphous silica and largely crystalline hafnia", "design": {"dopant": "Ag", "codopant": "Sn", "share": 50}, "added_cations_1e14_per_cm2": {"Ag": 3.63, "Sn": 3.63}, "method": "Learned potentials made this structure. NEP89 quenched the two films, and PET-MAD relaxed them, and then, with every mass set to 25 u, melted the middle of the stack at 5000 K, held it at 3200 K for 4.5 ps, cooled it to 1400 K in 9 ps and then to 100 K, and relaxed it. r²SCAN at 500 eV (PAW, Γ point, dipole correction) then relaxed it for up to 12 steps, towards 0.12 eV/Å. Atoms tagged 0 stayed where the potentials put them, and those tagged 2 moved as one body. The undoped stacks' and crystalline oxides' values were calculated beforehand in the DFT code, with the same PAW files. A threshold shift is the vacuum step of a blank, which is the same stack with a layer of HfO₂, less this stack's.", "check_against_measurements": "This method missed its check: for six elements, differences between mean shifts were 0.32 V off, where 0.25 was allowed and predicting no change gives 0.44. That supports a large change's direction, and not its size. The other quantities are unchecked. No measured shift was compared for Ag. No measured shift was compared for Sn.", "limits": "There is no silicon channel, gate metal or fixed charge, and the layer was put at the interface by hand. The potentials have no explicit long-range electrostatics. PET-MAD's energies favour large dipoles more than r²SCAN's do, so it probably exaggerates differences between layers. The slab's free faces can set its gap. The melt's height is fixed by an assumed volume for each oxide, which the added thickness mostly repeats.", "note": "This is one small glass. Its step scatters from glass to glass by 0.6 to 1.2 V, depending on the layer, so only the mean of many is a prediction. A state's shares are as the DFT code divides it among the atoms, and another division would give other shares.", "zero_of_the_shifts": "The blank only adds HfO₂ to HfO₂, which should shift nothing, yet its vacuum step lies 0.26 ± 0.05 V from that of the stack with no layer, for an unknown cause. So the zero of these shifts is unsure by about that much, and those from the blank were mostly more negative than the measured ones.", "threshold_shift_of_all_cells_V": {"mean": -0.548, "standard_error": 0.089, "cells": 108, "mean_from_the_stack_with_no_layer": -0.274}, "r2SCAN": {"vacuum_step_hafnia_less_silica_eV": -0.795, "slab_gap_eV": 2.234, "highest_filled_state_shares": {"Si": 0.01, "O": 0.48, "Hf": 0.02, "Sn": 0.01, "Ag": 0.49}, "lowest_empty_state_shares": {"Si": 0.04, "O": 0.48, "Hf": 0.02, "Sn": 0.14, "Ag": 0.33}, "threshold_shift_V": -1.227, "largest_force_left_eV_per_angstrom": 0.031, "dopants": {"Ag": {"effective_coordination_number": 2.92, "oxygen_bond_angstrom": 2.304, "share_of_its_oxygens_on_Si": 0.75, "share_of_its_oxygens_on_Hf": 0.25}, "Sn": {"effective_coordination_number": 5.27, "oxygen_bond_angstrom": 2.056, "share_of_its_oxygens_on_Si": 0.44, "share_of_its_oxygens_on_Hf": 0.56}}, "Si_O_Si_bridges": 43, "oxygens_on_one_Si": 10, "O_O_bonds": 0}, "structure_from_the_learned_potentials": {"cell_angstrom": [10.5, 10.5, 29.0], "elements": "Si O Si O Si O Si Si O O O Si O Si O O O Si O O O O Si O Si O O O O Si O O O O O O Si Si Si Si Si O O O O O Si O O O O O O O O O Si O O O Si Si O O O Si O Si O O Si Si O O Hf Hf O O Hf O Hf O O O O Hf Hf O Hf O Hf O O Hf O O O O O Hf O Hf O O O O Hf O O O O Hf O O Hf O O Hf Hf O O Hf O Hf Hf O Hf O O O Hf O O O Hf O O O O O O Hf Hf O O O Sn Ag O O O O Sn O Ag Sn O Sn O Ag O Ag", "tags": "010100001111110111111101100110010010111010000111100000100001010011010010121221122121122112221112211121211111221211112211122212121221221222121222111111111111111111", "positions_angstrom": [[3.743, 9.258, 7.277], [4.988, 1.641, 10.972], [0.996, 9.025, 6.435], [3.305, 10.11, 10.751], [5.669, 6.847, 7.443], [3.729, 0.395, 7.49], [1.188, 6.043, 6.116], [9.689, 3.949, 5.884], [5.96, 4.04, 10.631], [6.304, 4.982, 13.118], [8.523, 4.247, 11.878], [8.771, 1.186, 9.317], [1.017, 8.754, 10.42], [2.124, 3.744, 11.664], [6.398, 7.084, 8.868], [8.538, 0.478, 14.567], [4.883, 1.227, 16.565], [3.596, 1.863, 13.757], [0.003, 4.621, 9.983], [9.538, 10.491, 10.11], [4.064, 0.488, 13.1], [2.83, 9.151, 14.938], [3.985, 4.706, 6.237], [0.027, 2.217, 14.003], [4.59, 0.175, 11.56], [5.349, 4.508, 5.311], [6.988, 3.467, 7.145], [8.86, 2.46, 10.265], [1.462, 7.589, 13.466], [10.188, 5.199, 8.55], [9.614, 4.097, 7.512], [0.583, 8.22, 16.049], [8.946, 6.193, 8.835], [3.477, 3.138, 6.476], [1.988, 5.282, 12.172], [4.702, 2.614, 8.557], [10.136, 0.788, 14.707], [6.994, 4.873, 11.657], [4.744, 3.016, 10.139], [4.295, 1.884, 7.173], [9.732, 3.592, 10.999], [2.595, 9.152, 6.128], [4.532, 5.652, 7.488], [8.241, 4.316, 5.179], [0.747, 9.041, 8.046], [3.241, 3.645, 10.465], [2.56, 6.749, 12.604], [2.74, 1.56, 15.125], [8.804, 8.344, 9.693], [8.18, 1.117, 6.141], [0.695, 7.567, 5.769], [9.844, 1.242, 8.15], [0.072, 10.287, 5.947], [0.232, 5.026, 5.298], [3.062, 7.524, 11.248], [2.716, 5.594, 5.712], [6.854, 4.629, 5.994], [5.634, 1.477, 6.36], [7.288, 1.22, 8.552], [5.779, 9.616, 11.714], [9.772, 1.103, 6.499], [10.253, 9.134, 9.471], [5.046, 8.304, 6.94], [3.22, 8.6, 8.67], [7.386, 6.345, 11.037], [7.844, 7.021, 9.627], [6.85, 6.189, 6.503], [2.651, 8.726, 10.215], [0.929, 5.877, 7.727], [10.278, 2.436, 5.7], [1.282, 8.698, 14.684], [7.044, 1.832, 7.056], [0.432, 9.993, 14.129], [3.178, 3.048, 21.808], [5.779, 1.283, 18.628], [1.93, 6.54, 23.395], [6.033, 4.795, 23.818], [1.636, 6.503, 18.047], [2.932, 10.008, 19.737], [0.783, 4.791, 23.821], [1.93, 3.043, 23.394], [4.379, 1.318, 20.177], [8.428, 3.042, 21.809], [4.401, 3.121, 18.346], [0.643, 3.067, 11.606], [9.842, 8.29, 22.29], [7.18, 3.043, 23.395], [2.78, 2.832, 12.809], [2.948, 3.044, 19.759], [0.785, 8.291, 23.815], [4.592, 8.295, 22.29], [5.707, 10.044, 22.005], [1.958, 2.779, 17.44], [5.719, 4.878, 18.465], [9.859, 2.999, 18.33], [0.785, 1.293, 23.817], [8.427, 6.546, 21.808], [9.784, 9.981, 18.192], [9.59, 6.643, 18.123], [5.648, 8.225, 18.429], [3.226, 4.796, 23.767], [8.249, 6.599, 19.68], [0.456, 6.539, 22.005], [4.343, 4.816, 20.153], [2.812, 4.219, 15.189], [1.794, 4.646, 19.669], [8.333, 9.998, 19.688], [9.588, 8.276, 20.139], [0.458, 3.043, 22.004], [3.176, 10.042, 21.807], [6.933, 10.114, 18.128], [9.842, 4.791, 22.291], [4.38, 6.539, 18.246], [9.59, 4.865, 20.083], [0.369, 1.216, 18.304], [1.786, 8.359, 19.695], [8.477, 1.296, 23.766], [1.929, 10.041, 23.392], [0.444, 8.214, 18.066], [0.06, 1.247, 16.234], [4.414, 10.02, 18.393], [9.843, 1.293, 22.291], [6.034, 1.293, 23.82], [7.178, 6.544, 23.393], [8.309, 3.054, 19.678], [3.227, 8.293, 23.765], [2.943, 6.524, 19.633], [3.226, 1.295, 23.76], [4.312, 8.261, 20.146], [8.474, 4.794, 23.763], [4.592, 4.794, 22.291], [9.657, 1.22, 20.108], [8.478, 8.294, 23.767], [8.426, 10.044, 21.809], [0.26, 4.961, 18.228], [5.706, 3.043, 22.006], [3.177, 6.543, 21.808], [6.035, 8.296, 23.817], [5.198, 8.729, 16.33], [0.454, 10.042, 22.005], [7.179, 1.286, 20.044], [4.594, 1.293, 22.289], [7.18, 10.043, 23.396], [5.706, 6.545, 22.003], [3.91, 6.495, 13.524], [7.063, 8.311, 19.904], [4.704, 4.866, 14.321], [5.153, 8.561, 13.89], [1.834, 1.311, 19.754], [1.956, 10.12, 17.728], [6.864, 6.56, 18.076], [6.884, 3.003, 18.157], [3.824, 2.96, 16.441], [0.067, 4.628, 16.267], [7.383, 10.166, 12.932], [3.628, 10.083, 16.464], [5.252, 4.517, 16.223], [0.984, 3.119, 15.513], [7.104, 4.812, 19.918], [6.92, 1.978, 14.635], [4.9, 2.78, 14.207], [7.09, 9.759, 15.776]]}, "structure_after_r2SCAN": {"cell_angstrom": [10.5, 10.5, 29.0], "elements": "Si O Si O Si O Si Si O O O Si O Si O O O Si O O O O Si O Si O O O O Si O O O O O O Si Si Si Si Si O O O O O Si O O O O O O O O O Si O O O Si Si O O O Si O Si O O Si Si O O Hf Hf O O Hf O Hf O O O O Hf Hf O Hf O Hf O O Hf O O O O O Hf O Hf O O O O Hf O O O O Hf O O Hf O O Hf Hf O O Hf O Hf Hf O Hf O O O Hf O O O Hf O O O O O O Hf Hf O O O Sn Ag O O O O Sn O Ag Sn O Sn O Ag O Ag", "tags": "010100001111110111111101100110010010111010000111100000100001010011010010121221122121122112221112211121211111221211112211122212121221221222121222111111111111111111", "positions_angstrom": [[3.743, 9.258, 7.277], [5.133, 1.537, 10.89], [0.996, 9.025, 6.435], [3.497, 9.95, 10.821], [5.669, 6.847, 7.443], [3.729, 0.395, 7.49], [1.188, 6.043, 6.116], [9.689, 3.949, 5.884], [6.086, 3.967, 10.64], [6.528, 4.966, 13.115], [8.667, 4.252, 11.854], [8.779, 1.178, 9.322], [1.086, 8.788, 10.432], [2.262, 3.598, 11.72], [6.398, 7.084, 8.868], [8.899, 0.382, 14.479], [5.373, 1.054, 16.429], [3.89, 1.731, 13.689], [0.076, 4.601, 9.954], [9.566, 10.491, 10.113], [4.409, 0.355, 13.068], [3.247, 9.003, 14.887], [3.985, 4.706, 6.237], [0.401, 2.093, 13.999], [4.836, 0.058, 11.505], [5.349, 4.508, 5.311], [6.988, 3.467, 7.145], [8.922, 2.45, 10.263], [1.729, 7.475, 13.479], [10.188, 5.199, 8.55], [9.614, 4.097, 7.512], [1.036, 8.085, 16.076], [8.946, 6.193, 8.835], [3.477, 3.138, 6.476], [2.16, 5.117, 12.28], [4.702, 2.614, 8.557], [10.496, 0.665, 14.69], [7.13, 4.837, 11.632], [4.859, 2.952, 10.147], [4.295, 1.884, 7.173], [9.847, 3.563, 10.977], [2.595, 9.152, 6.128], [4.532, 5.652, 7.488], [8.241, 4.316, 5.179], [0.747, 9.041, 8.046], [3.38, 3.571, 10.528], [2.76, 6.604, 12.587], [3.139, 1.423, 15.114], [8.855, 8.335, 9.698], [8.18, 1.117, 6.141], [0.695, 7.567, 5.769], [9.844, 1.242, 8.15], [0.072, 10.287, 5.947], [0.232, 5.026, 5.298], [3.093, 7.356, 11.164], [2.716, 5.594, 5.712], [6.854, 4.629, 5.994], [5.634, 1.477, 6.36], [7.288, 1.22, 8.552], [6.086, 9.562, 11.555], [9.772, 1.103, 6.499], [10.303, 9.133, 9.488], [5.046, 8.304, 6.94], [3.22, 8.6, 8.67], [7.433, 6.328, 11.02], [7.856, 7.034, 9.624], [6.85, 6.189, 6.503], [2.72, 8.655, 10.238], [0.929, 5.877, 7.727], [10.278, 2.436, 5.7], [1.671, 8.582, 14.699], [7.044, 1.832, 7.056], [0.808, 9.868, 14.149], [3.816, 2.867, 21.745], [6.359, 1.1, 18.526], [2.567, 6.359, 23.331], [6.67, 4.614, 23.755], [2.198, 6.335, 18.017], [3.533, 9.845, 19.689], [1.42, 4.61, 23.758], [2.568, 2.862, 23.331], [4.996, 1.136, 20.106], [9.065, 2.861, 21.746], [4.94, 2.917, 18.255], [0.751, 3.006, 11.561], [10.479, 8.11, 22.227], [7.817, 2.862, 23.332], [2.89, 2.57, 12.785], [3.546, 2.86, 19.725], [1.423, 8.11, 23.752], [5.23, 8.114, 22.227], [6.344, 9.863, 21.942], [2.44, 2.625, 17.397], [6.286, 4.688, 18.388], [10.414, 2.824, 18.293], [1.422, 1.112, 23.754], [9.064, 6.365, 21.745], [10.348, 9.812, 18.165], [10.152, 6.442, 18.084], [6.225, 8.046, 18.363], [3.863, 4.615, 23.703], [8.822, 6.406, 19.624], [1.093, 6.358, 21.942], [4.961, 4.625, 20.078], [3.204, 4.064, 15.168], [2.407, 4.467, 19.621], [8.902, 9.82, 19.624], [10.199, 8.089, 20.062], [1.095, 2.862, 21.941], [3.814, 9.861, 21.744], [7.49, 9.92, 18.037], [10.48, 4.61, 22.228], [4.939, 6.36, 18.168], [10.19, 4.684, 20.035], [0.929, 1.04, 18.275], [2.401, 8.193, 19.655], [9.114, 1.115, 23.703], [2.566, 9.86, 23.328], [0.98, 8.028, 18.097], [0.455, 1.094, 16.22], [4.971, 9.853, 18.3], [10.48, 1.112, 22.228], [6.672, 1.112, 23.757], [7.816, 6.363, 23.33], [8.878, 2.876, 19.62], [3.864, 8.112, 23.702], [3.537, 6.347, 19.576], [3.864, 1.114, 23.696], [4.934, 8.093, 20.071], [9.111, 4.613, 23.7], [5.23, 4.613, 22.228], [10.252, 1.044, 20.06], [9.115, 8.113, 23.703], [9.064, 9.864, 21.746], [0.845, 4.777, 18.202], [6.344, 2.862, 21.943], [3.815, 6.362, 21.745], [6.673, 8.115, 23.754], [5.678, 8.533, 16.249], [1.091, 9.861, 21.942], [7.762, 1.103, 19.945], [5.232, 1.112, 22.226], [7.818, 9.862, 23.332], [6.343, 6.364, 21.94], [4.161, 6.382, 13.426], [7.66, 8.133, 19.83], [4.968, 4.78, 14.301], [5.513, 8.412, 13.762], [2.432, 1.14, 19.706], [2.509, 9.973, 17.686], [7.424, 6.374, 18.012], [7.439, 2.827, 18.078], [4.28, 2.78, 16.382], [0.544, 4.483, 16.246], [7.713, 10.086, 12.787], [4.131, 9.89, 16.398], [5.67, 4.339, 16.136], [1.398, 2.936, 15.512], [7.693, 4.625, 19.837], [7.199, 1.841, 14.496], [5.189, 2.696, 14.009], [7.487, 9.585, 15.594]]}, "run_times": ["melt and quench of 2 cells with the learned potential PET-MAD, 64 runs (162 atoms): 2,588 to 4,811 s each on 4 vCPUs (AMD EPYC, Intel Xeon).", "r²SCAN relaxation, 127 runs (162 atoms): 123 to 1,212 s each on 16 vCPUs (AMD EPYC, Intel Xeon).", "HSE06 single point, 3 runs (162 atoms): 427 to 565 s each on 16 vCPUs (AMD EPYC)."]}